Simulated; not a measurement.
{"material": "amorphous Ba₀.₈Ga₀.₂O₀.₉₄N₀.₁ on GaN", "family": "amorphous insulators on GaN and silicon carbide", "design": {"channel": "GaN", "host": "Ba", "guest": "Ga", "share": 0.2, "nitrogen": 0.1}, "what": "one cell of amorphous Ba₀.₈Ga₀.₂O₀.₉₄N₀.₁", "formula": "Ba37Ga9N5O43", "method": "Quenched from the melt with the learned potential PET-MAD, which also gave the vibrations, and relaxed with its cell in r²SCAN (our DFT code). The gap with vibrations is from one snapshot, so its difference from the gap at rest is noisy. A gap is at Γ. It passes over one filled level for every 20 anions, and up to as many empty ones that are spread over fewer than ten atoms. The optical permittivity is from r²SCAN in VASP.", "check_against_measurements": {"summary": "Barriers for holes were compared with 18 photoemission values from three groups, mostly of simple oxides on GaN. A change of insulator within one group's values was 0.63 eV off, against 1.03 eV for predicting no change, but among the metal oxides alone it was hardly better than predicting no change. Barriers for electrons failed the same check (1.6 eV off, no better than no change), and oxynitrides, the interface's own dipole and the other properties are unchecked.", "properties": {"barrier for holes": {"bar": "missed, with an error in a change of 0.63 eV, where 0.5 was allowed and predicting no change gives 1.03", "least_change_taken_as_resolved": "0.65 eV"}}, "failed": {"barrier for electrons": "an error in a change of 1.63 eV, against a bar of 0.50 and 1.60 for predicting no change"}}, "known_limit": "Against 12 measured cases on GaN and SiC, ten of this method's conduction edges were within about 0.8 eV, as often high as low. MgO's was about 3 eV too low, and that of an oxide of Al and Ti 1.5 eV too high. So a change in the barrier for electrons between insulators was no better than predicting none.", "caveats": ["By our own rule, a cell is partly crystallised if its cations' strongest Bragg peak is over half a perfect crystal's. Glassy ones have 0.15 to 0.4 of it, and some lie between.", "The hybrid's gaps of these glasses can miss those of real films by about 2 eV either way. Silica's is 9.9 eV against a measured 8.9 (Afanas'ev and Stesmans, 2000), and MgO's barriers on GaN are 2.3 eV for holes and 0.1 for electrons, against a measured 1.2 and 2.8 (Supardan and colleagues, 2019)."], "quench_ps": 13.8, "partly_crystallised": false, "gap_ev": {"r2scan": 1.518, "hse06": 2.136, "dielectric_dependent_pbe0": 2.923, "dielectric_dependent_pbe0_with_vibrations": 2.662}, "cations": {"Ba": {"anions_around": 4.811, "median_bond_angstrom": 2.683}, "Ga": {"anions_around": 3.778, "median_bond_angstrom": 1.867}}, "largest_force_left_ev_angstrom": 0.042, "structure_from_learned_potential": {"lattice_angstrom": [[12.697, 0.0, 0.0], [0.0, 12.697, 0.0], [0.0, 0.0, 12.697]], "sites_fractional": [["O", 0.5587, 0.7317, 0.8682], ["Ba", 0.2939, 0.5997, 0.5477], ["Ba", 0.6036, 0.4237, 0.0667], ["Ga", 0.3541, 0.0249, 0.6528], ["Ba", 0.4225, 0.1654, 0.8692], ["Ba", 0.8706, 0.0562, 0.4763], ["O", 0.5895, 0.9524, 0.1803], ["O", 0.3472, 0.2453, 0.0671], ["Ba", 0.0848, 0.8821, 0.2818], ["O", 0.1048, 0.2377, 0.2038], ["Ba", 0.6549, 0.7516, 0.159], ["Ba", 0.7486, 0.6975, 0.89], ["Ba", 0.7294, 0.2673, 0.2828], ["O", 0.2535, 0.1042, 0.7236], ["O", 0.8465, 0.1761, 0.9224], ["Ba", 0.9276, 0.2816, 0.0813], ["O", 0.8677, 0.4089, 0.2458], ["Ba", 0.1668, 0.5975, 0.0689], ["Ba", 0.0658, 0.1636, 0.7646], ["O", 0.2415, 0.7298, 0.9173], ["O", 0.7148, 0.5813, 0.0539], ["O", 0.6795, 0.9122, 0.709], ["N", 0.6612, 0.7293, 0.3673], ["Ga", 0.0764, 0.4154, 0.8972], ["Ba", 0.2711, 0.093, 0.4285], ["O", 0.6654, 0.112, 0.4231], ["Ba", 0.6209, 0.0853, 0.6563], ["Ba", 0.9844, 0.5769, 0.6955], ["Ba", 0.2529, 0.9268, 0.8704], ["O", 0.3368, 0.9268, 0.34], ["O", 0.918, 0.8616, 0.4965], ["Ba", 0.4269, 0.6172, 0.9516], ["O", 0.6521, 0.3508, 0.6078], ["Ba", 0.0096, 0.441, 0.3813], ["Ba", 0.557, 0.9447, 0.3745], ["O", 0.9043, 0.7404, 0.7639], ["Ba", 0.4796, 0.7737, 0.6942], ["O", 0.2881, 0.9173, 0.5702], ["N", 0.6073, 0.6232, 0.5968], ["Ba", 0.5709, 0.9267, 0.923], ["Ga", 0.569, 0.6968, 0.4746], ["O", 0.0387, 0.6172, 0.2798], ["O", 0.3948, 0.1932, 0.3144], ["O", 0.473, 0.6973, 0.1275], ["Ba", 0.5779, 0.4655, 0.7481], ["Ba", 0.7739, 0.7735, 0.6153], ["Ga", 0.3201, 0.8308, 0.4468], ["O", 0.1544, 0.6881, 0.678], ["N", 0.4236, 0.7306, 0.4705], ["Ga", 0.0289, 0.1488, 0.2888], ["Ga", 0.2242, 0.6498, 0.7979], ["Ba", 0.28, 0.3971, 0.7493], ["O", 0.9083, 0.8339, 0.1888], ["Ba", 0.8747, 0.7266, 0.3668], ["Ba", 0.8893, 0.5656, 0.1346], ["O", 0.3163, 0.4726, 0.0917], ["O", 0.1871, 0.751, 0.4364], ["O", 0.0058, 0.3718, 0.7798], ["Ga", 0.7069, 0.2178, 0.942], ["N", 0.4187, 0.391, 0.8795], ["O", 0.2236, 0.5121, 0.3749], ["O", 0.2503, 0.6963, 0.2214], ["O", 0.9028, 0.544, 0.509], ["Ba", 0.5242, 0.2582, 0.4557], ["Ba", 0.3499, 0.8587, 0.1492], ["O", 0.1547, 0.5304, 0.848], ["Ba", 0.0043, 0.8478, 0.9958], ["Ba", 0.1845, 0.1167, 0.0515], ["Ba", 0.7878, 0.9948, 0.1401], ["N", 0.0675, 0.0659, 0.3956], ["Ba", 0.2827, 0.3378, 0.2455], ["O", 0.8843, 0.1245, 0.664], ["O", 0.437, 0.1056, 0.5658], ["O", 0.8936, 0.146, 0.2384], ["Ba", 0.4328, 0.5861, 0.2752], ["O", 0.7718, 0.8784, 0.9759], ["O", 0.6226, 0.1229, 0.8683], ["Ba", 0.8196, 0.301, 0.7294], ["O", 0.1863, 0.3172, 0.9214], ["O", 0.6915, 0.3537, 0.8869], ["O", 0.3746, 0.0177, 0.0022], ["Ga", 0.1732, 0.6428, 0.329], ["O", 0.0101, 0.4609, 0.0159], ["Ba", 0.708, 0.4925, 0.4695], ["O", 0.0595, 0.0031, 0.881], ["O", 0.3518, 0.5972, 0.7463], ["Ba", 0.8421, 0.994, 0.8187], ["O", 0.6813, 0.2271, 0.0885], ["O", 0.5694, 0.4044, 0.2964], ["Ba", 0.4911, 0.1322, 0.1519], ["O", 0.4355, 0.9706, 0.7606], ["Ga", 0.324, 0.366, 0.99], ["Ba", 0.085, 0.8564, 0.5998], ["O", 0.1506, 0.9261, 0.1012]]}, "structure_after_r2scan": {"lattice_angstrom": [[12.433, -0.199, -0.443], [-0.199, 12.92, -0.751], [-0.443, -0.751, 12.983]], "sites_fractional": [["O", 0.5559, 0.7673, 0.9026], ["Ba", 0.3136, 0.6144, 0.5514], ["Ba", 0.5843, 0.4171, 0.0451], ["Ga", 0.3409, 0.0531, 0.6535], ["Ba", 0.4416, 0.1734, 0.8811], ["Ba", 0.8697, 0.0368, 0.4886], ["O", 0.6068, 0.9595, 0.1708], ["O", 0.3465, 0.2479, 0.0647], ["Ba", 0.0739, 0.8592, 0.274], ["O", 0.1233, 0.2431, 0.231], ["Ba", 0.6485, 0.7534, 0.1605], ["Ba", 0.7464, 0.7152, 0.8956], ["Ba", 0.742, 0.2801, 0.2417], ["O", 0.2652, 0.147, 0.7371], ["O", 0.8611, 0.2092, 0.9209], ["Ba", 0.9759, 0.303, 0.0756], ["O", 0.8698, 0.4187, 0.2102], ["Ba", 0.1869, 0.6019, 0.0577], ["Ba", 0.0707, 0.1647, 0.7852], ["O", 0.2631, 0.729, 0.9186], ["O", 0.6798, 0.591, 0.0297], ["O", 0.6805, 0.8848, 0.731], ["N", 0.6295, 0.7172, 0.3604], ["Ga", 0.0689, 0.429, 0.8848], ["Ba", 0.2539, 0.0961, 0.4175], ["O", 0.6634, 0.0671, 0.4608], ["Ba", 0.6061, 0.0442, 0.6546], ["Ba", 0.9935, 0.5643, 0.6846], ["Ba", 0.2756, 0.9144, 0.8527], ["O", 0.3216, 0.9219, 0.3458], ["O", 0.9123, 0.8498, 0.5137], ["Ba", 0.4482, 0.6213, 0.9542], ["O", 0.6501, 0.3596, 0.6078], ["Ba", 0.011, 0.4493, 0.364], ["Ba", 0.5456, 0.9261, 0.362], ["O", 0.9107, 0.7168, 0.7789], ["Ba", 0.4972, 0.7831, 0.7135], ["O", 0.258, 0.9508, 0.5642], ["N", 0.5963, 0.6312, 0.5931], ["Ba", 0.587, 0.9534, 0.9573], ["Ga", 0.5606, 0.7072, 0.4809], ["O", 0.0285, 0.6179, 0.287], ["O", 0.3865, 0.1714, 0.3097], ["O", 0.4507, 0.7089, 0.1328], ["Ba", 0.5694, 0.4593, 0.748], ["Ba", 0.7859, 0.7594, 0.6291], ["Ga", 0.3113, 0.8486, 0.4585], ["O", 0.1724, 0.6908, 0.6865], ["N", 0.4281, 0.7738, 0.5002], ["Ga", 0.0239, 0.1507, 0.2733], ["Ga", 0.2415, 0.6388, 0.7976], ["Ba", 0.2747, 0.375, 0.7484], ["O", 0.8727, 0.7878, 0.2076], ["Ba", 0.8571, 0.7055, 0.3774], ["Ba", 0.8793, 0.5804, 0.1205], ["O", 0.3281, 0.4747, 0.1034], ["O", 0.1845, 0.7555, 0.4453], ["O", 0.0023, 0.3716, 0.7618], ["Ga", 0.7145, 0.2253, 0.933], ["N", 0.4118, 0.3824, 0.8921], ["O", 0.2307, 0.5248, 0.3732], ["O", 0.2378, 0.7018, 0.2312], ["O", 0.8968, 0.5417, 0.4986], ["Ba", 0.5433, 0.2268, 0.4601], ["Ba", 0.3342, 0.8624, 0.1453], ["O", 0.1603, 0.5285, 0.8372], ["Ba", 0.0182, 0.8358, 0.9464], ["Ba", 0.1894, 0.096, 0.0636], ["Ba", 0.8215, 0.9727, 0.1647], ["N", 0.0338, 0.0522, 0.3591], ["Ba", 0.3159, 0.3408, 0.255], ["O", 0.8905, 0.1114, 0.6763], ["O", 0.424, 0.1252, 0.5723], ["O", 0.9015, 0.1639, 0.1902], ["Ba", 0.4209, 0.607, 0.269], ["O", 0.8112, 0.8921, 0.9798], ["O", 0.6492, 0.1119, 0.8489], ["Ba", 0.8114, 0.2891, 0.7275], ["O", 0.1664, 0.3319, 0.9333], ["O", 0.6736, 0.3451, 0.8747], ["O", 0.3747, 0.0122, 0.0075], ["Ga", 0.1701, 0.6458, 0.3333], ["O", 0.0066, 0.4912, 0.9974], ["Ba", 0.6868, 0.485, 0.4703], ["O", 0.0865, 0.9965, 0.876], ["O", 0.3632, 0.5752, 0.7459], ["Ba", 0.8381, 0.012, 0.8318], ["O", 0.6517, 0.2294, 0.0598], ["O", 0.5734, 0.3597, 0.3139], ["Ba", 0.4928, 0.1339, 0.1583], ["O", 0.4274, 0.9856, 0.747], ["Ga", 0.3152, 0.3641, 0.996], ["Ba", 0.0904, 0.8457, 0.6067], ["O", 0.136, 0.9126, 0.1043]]}, "run_times": ["r²SCAN and HSE06 on the channel's crystal in our DFT code (4 atoms): 11 s on 16 vCPUs (Intel Xeon).", "melt, quench and vibrations of the glass with PET-MAD, 6 runs (94 atoms): 1,491 to 1,587 s each on 4 vCPUs (AMD EPYC).", "r²SCAN relaxation of the glass in our DFT code, 6 runs (94 atoms): 520 to 1,796 s each on 16 vCPUs (Intel Xeon).", "levels of the glass in our DFT code, once with HSE06 and twice with dielectric-dependent PBE0, 6 runs (94 atoms): 467 to 1,024 s each on 16 vCPUs (Intel Xeon).", "melt and quench of the insulator on the channel with PET-MAD, 10 runs (279 atoms): 1,091 to 1,569 s each on 16 vCPUs (AMD EPYC).", "r²SCAN relaxation of the stack in our DFT code, 10 runs (369 atoms): 704 to 2,047 s each on 16 vCPUs (AMD EPYC, Intel Xeon)."]}